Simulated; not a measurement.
{"formula": "Ca3Zn2Sn3", "space_group": "Cmcm", "property": "Mössbauer parameters", "of": {"nucleus": "119Sn"}, "method": {"name": "r²SCAN", "program": "dft", "known_error": "In our tests its isomer shifts missed 27 measured ones by 0.12 mm/s on average, and its splittings were typically a quarter off, and too large for tin(II)."}, "notes": ["The parameters are for atoms at rest. Velocities are for the γ ray of 23.87 keV. The splitting has the sign of eQVzz, for the excited level's tabulated quadrupole moment Q of −132 mb (Stone, IAEA, INDC(NDS)-0833, 2021). A site's number counts its element's sites in the structure's order.", "The isomer shift is against CaSnO₃ or SnO₂, from the density at the nucleus by a straight line that is fitted to the measured shifts of 27 sites. How well it ranks similar crystals hasn't been tested.", "Spin–orbit coupling is left out, which can move the gradients at and beside Sn. In our tests it moved some heavy elements' by next to nothing, and Bi's in Bi₂Se₃ by over half."], "structure": {"cell": {"a": 4.716, "b": 11.197, "c": 15.426}, "sites": [["Ca", "4c", 0, 0.1387, 0.25], ["Ca", "8f", 0, 0.4123, 0.1096], ["Zn", "8f", 0, 0.2857, 0.5991], ["Sn", "4c", 0, 0.8417, 0.25], ["Sn", "8f", 0, 0.1192, 0.0387]], "relaxed_in": "r²SCAN", "starting_structure": "a calculated one from the Alexandria database"}, "values": {"sites": {"Sn1": {"isomer_shift_mm_per_s": 1.84, "quadrupole_splitting_mm_per_s": 1.15, "Vzz_1e21_V_per_m2": -13.5, "asymmetry": 0.37, "Vzz_axis": "along a"}, "Sn2": {"isomer_shift_mm_per_s": 1.92, "quadrupole_splitting_mm_per_s": -1.13, "Vzz_1e21_V_per_m2": 12.9, "asymmetry": 0.6, "Vzz_axis": "towards a neighbouring Sn"}}, "mean_isomer_shift_mm_per_s": 1.89}, "ground_state": {"method": "r²SCAN", "program": "dft", "energy_above_hull_meV_per_atom": 41, "magnetic_order": "none"}, "notes_on_the_results": {"notes": ["By Löwdin's projections, Sn1's valence shell holds 1.49 s and 3.70 p electrons, of which the p orbital along the axis of Vzz holds 1.31 electrons, and the two across it 1.20 each on average; Sn2's valence shell holds 1.52 s and 3.48 p electrons, of which the p orbital along the axis of Vzz holds 0.96 electrons, and the two across it 1.26 each on average. These counts move charge from anions to cations, so they compare only between sites with like neighbours, and to about 0.03 electron. In our tests such counts followed large changes of a gradient, but not always those of about 10%. In a few test crystals an s electron was worth about +3.6 mm/s of shift, and a p electron −0.4."]}, "run_times": {"this_property": ["r²SCAN single point with electric field gradients, 2 runs (16 atoms): 19 s (288 k-points) and 42 s (480 k-points) on 16 vCPUs (Intel Xeon).", "r²SCAN single point (16 atoms, 288 k-points): 32 s on 16 vCPUs (Intel Xeon).", "Together these used 25 vCPU-minutes."]}}